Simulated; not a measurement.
{"formula": "PtS", "space_group": "P4_2/mmc", "property": "point defect", "of": {"defect": "Cl on S's site"}, "method": {"name": "HSE06 supercell at one k-point, with the atoms held where r²SCAN left them after a search in PBEsol, and corrected for its size", "program": "VASP 6.6.1, with our DFT code for the band gap and the permittivities, and pydefect 0.10.1 for the correction", "known_error": "Twenty donors' levels were 0.13 eV from measured ones on average, but the eight deeper than 0.1 eV were 0.3 off and the worst 1.2."}, "notes": ["Charges from +1 to −1 were calculated, in a supercell of 48 atoms whose images lie 9.9 Å apart. There, at one k-point, VASP relaxed seven defect structures with PBEsol, and then, with r²SCAN, the best at each charge that the defect held. A relaxation stops, often at its first step in the second functional, once it is predicted to gain under 4 meV more in the first or 8 meV in the second, and that gain is counted. One that runs out of steps may have up to 50 meV left. The size correction (after Kumagai and Oba) uses a static permittivity of 12.3 to 16.5 by axis.", "Only the nearest neighbours are listed, so longer bonds may be left out."], "caution": "Some of these results are doubtful; see the notes after them.", "values": {"host_band_gap_eV": 1.66, "stable_charges": [1, 0], "transition_levels": [{"charges": "+1/0", "above_valence_band_eV": null, "below_conduction_band_eV": null}]}, "structure": {"cell": {"a": 3.495, "c": 6.112}, "sites": [["Pt", "2c", 0, 0.5, 0], ["S", "2e", 0, 0, 0.25]], "relaxed_in": "r²SCAN", "starting_structure": "a measured one from the Crystallography Open Database"}, "ground_state": {"method": "r²SCAN", "program": "our DFT code", "energy_above_hull_meV_per_atom": 0, "magnetic_order": "none"}, "notes_on_the_results": {"notes": ["VASP then ran HSE06 on two of the defect's structures and on the perfect cell, with the atoms held. Those are the states that were stable in r²SCAN or might become so, and the hybrid hasn't tested any other charge. The valence-band top is the perfect cell's highest level, moved by r²SCAN's step from its k-point to the true top, and the gap of 1.7 eV is HSE06's by our DFT code. These values leave out spin–orbit coupling, which narrows the ground state's gap by 0.09 eV.", "A carrier that is widely spread in r²SCAN isn't shown to be localised in the hybrid. In so small a cell its exchange with itself and the size correction then make its level too deep, so that isn't settled.", "As the Fermi level rises through the gap, the defect's charge goes from +1 to 0. (+1/0) isn't settled, and came out 1.53 eV above the valence-band top and 0.13 eV below the conduction-band bottom. No negative state was found to be stable in the gap.", "Counting from the valence-band top, the study from r²SCAN's energies, in the same gap, has (+1/0) shallow, about 0.024 eV from its own band's edge by a hydrogen-like model.", "At a charge of +1, it has 4 Pt at 2.39 Å, where S had 4 Pt at 2.32 Å. At a charge of 0, with one unpaired electron and 48% of the atoms' spin on four Pt, it has 4 Pt at 2.40 Å, where S had 4 Pt at 2.32 Å.", "The remaining notes are on the crystal's structure and ground state.", "Learned potentials relaxed some other structures of this formula and put them higher, and DFT didn't calculate them, so one may still be lower.", "At its size, the gap in r²SCAN is typically 20 to 40% too narrow, by our tests, and can be under half the real one."]}, "run_times": {"this_property": ["Our DFT code, r²SCAN single point (4 atoms, 128 k-points): 1 s on 4 vCPUs (AMD EPYC).", "Our DFT code, HSE06 single point with band energies (4 atoms, 216 k-points, bands at 2 k-points): 30 s on 16 vCPUs (AMD EPYC).", "Our DFT code, r²SCAN single point with band energies (4 atoms, 405 k-points, bands at 4 k-points): 3 s on 4 vCPUs (AMD EPYC).", "Our DFT code, r²SCAN DFPT Γ-point phonons, permittivity and Born charges with their ground state (4 atoms, 486 k-points, 800-point k-mesh for the field's response in a reduced basis): 63 s on 16 vCPUs (AMD EPYC).", "pydefect, finite-size charge corrections, 7 runs: 2 s each on 4 vCPUs (Intel Xeon), summing to 14 s.", "Its runs, timed or not, include those on the perfect crystal, and the semilocal search for the defect's structures."]}}